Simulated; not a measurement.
{"formula": "Ag2SnTeS2", "space_group": "Imm2", "property": "point defect", "of": {"defect": "Tb on Ag's site"}, "method": {"name": "r²SCAN+rVV10 supercell at one k-point, searched from several starting structures in PBEsol, corrected for its size, and set against HSE06's band edges, with the 4f electrons of Tb held in the core, as many as Tb³⁺ has", "program": "VASP 6.6.1, with our DFT code for the band edges and the permittivity, and pydefect 0.10.1 for the correction", "known_error": "This sort of defect wasn't checked systematically, but donors' levels deeper than 0.1 eV were 0.4 eV from measured ones on average, and anion vacancies' 0.6 eV; any level at which the 4f shell of Tb gains or loses an electron is missing, and so is any charge that needs one; formation energies were 0.5 eV off for Schottky and Frenkel pairs, nearly all in halides, and a like calculation of neutral oxygen vacancies was 0.8 eV off."}, "notes": ["The 4f electrons of Tb are held in the core, so any band edge, level or trapping that they would bring is left out.", "Only the nearest neighbours are listed, so longer bonds may be left out.", "The remaining notes are on the crystal's structure and ground state.", "r²SCAN+rVV10 puts Cu's and Ag's filled d levels too high, so such a compound's gap is typically 0.6 to 1.1 eV too narrow, and can close."], "caution": "Some of these results are doubtful; see the notes after them.", "values": {"host_band_gap_eV": 0.94, "stable_charges": [2, 1], "further_charges_may_be_stable": true, "transition_levels": [{"charges": "+2/+1", "above_valence_band_eV": null, "below_conduction_band_eV": null}], "formation_energy_with_fermi_level_at_valence_band_top_eV": {"+2": 0.71, "+1": null}, "formation_energy_with_fermi_level_in_mid_gap_eV": 1.65, "growth_for_these_energies": {"favours_the_defect": "most", "chemical_potentials_from_elements_at_0_K_eV": {"Tb": -5.36, "Ag": -0.06}, "in_equilibrium_with": ["the phases into which the crystal would decompose, in its place", "solid Ag₂Te from the Materials Project", "solid SnS₂ from the Materials Project", "solid Sn₂S₃ from the Materials Project", "solid AgSnTe₂ (structure by analogy)", "solid Tb₂SnS₅ from the Materials Project"]}}, "structure": {"cell": {"a": 4.295, "b": 12.346, "c": 6.053}, "sites": [["Ag", "4d", 0, 0.3155, 0], ["Sn", "2a", 0, 0, 0.0825], ["Te", "2b", 0, 0.5, 0.284], ["S", "4d", 0, 0.1661, 0.286]], "relaxed_in": "r²SCAN+rVV10", "starting_structure": "a calculated one, made by putting other elements into a structure from the Materials Project or the Crystallography Open Database and relaxing it with the learned potential PET-OMat"}, "ground_state": {"method": "r²SCAN+rVV10", "program": "our DFT code", "energy_above_hull_meV_per_atom": 67, "magnetic_order": "none"}, "notes_on_the_results": {"notes": ["Charges from +2 to 0 were calculated, in a supercell of 48 atoms whose images lie 10.5 Å apart. There, at one mean-value k-point, away from Γ, VASP relaxed ten defect structures with PBEsol, and then, with r²SCAN+rVV10, the best at each charge that the defect held. A relaxation stops, often at its first step in the second functional, once it is predicted to gain under 4 meV more in the first or 8 meV in the second, and that gain is counted. One that runs out of steps may have up to 50 meV left. The size correction (after Kumagai and Oba) uses a static permittivity of 10.4 to 12.3 by axis, from our DFT code's perturbation theory with r²SCAN. That functional gives this crystal a direct gap of only 0.37 eV, so the permittivity is a rough one, from a coarse k-mesh that avoids the points of high symmetry.", "Aligned by the mean electrostatic potential, HSE06's valence-band top lies 0.42 eV below r²SCAN+rVV10's, and its conduction-band bottom 0.20 eV above r²SCAN+rVV10's, whose gap is 0.33 eV with the supercell's settings. These values leave out spin–orbit coupling, which hardly changes the ground state's gap. Unless it is said below, a deep level stays put while those edges move, so its depth changes by that edge's shift.", "The level (+2/+1) isn't settled: at a charge of +1, the search for a trapped electron found only one that has at most a quarter of its orbital on any one atom, and whose depth this method can't give. It isn't known whether the defect can turn negative.", "At a charge of +2, it has 3 S at 2.62 to 2.66 Å and 1 Te at 3.35 Å, where Ag had 3 S at 2.52 Å and 1 Te at 2.85 Å, and lies 0.9 Å off the site.", "These energies put the crystal 67 meV per atom above its competing phases of other formulas, so it is taken as level with them, which narrows the chemical potentials' range or fixes them.", "These further numbers aren't settled. At a charge of +1 the search for a trapped electron found one that is bound by 0.21 eV, but only 18% of it lies on its leading atom. The distortion that traps the electron costs 0.21 eV, so that its light would peak at 0.51 eV.", "Whether a charge more negative than +1 is stable isn't known, since that turns on an energy that this method can't give.", "These numbers aren't settled, and are only for information. With the Fermi level at the valence-band top, the formation energy came out at 1.60 eV or less at a charge of +1 and 2.52 eV or less at 0. A bound isn't a run's energy, but that of the next charge with a weakly bound carrier added.", "No growth is in equilibrium with so unstable a crystal. Its own atoms' chemical potentials are on average 0.07 eV higher than those that are used, and one element's may be many times that, which would shift the formation energies, but not the levels."]}, "run_times": {"this_property": ["Our DFT code, r²SCAN single point, 2 runs (6 atoms): 9 s (72 k-points) and 19 s (243 k-points) on 4 vCPUs.", "Our DFT code, r²SCAN single point with band energies, 5 runs (6 atoms, 135 k-points): from 8 s (bands at 8 k-points) to 14 s (bands at 5 k-points) on 4 vCPUs, summing to 51 s.", "Our DFT code, HSE06 single point with band energies (6 atoms, 135 k-points, bands at 4 k-points): 50 s on 16 vCPUs (AMD EPYC).", "Our DFT code, HSE06 single point (6 atoms, 135 k-points): 38 s on 16 vCPUs (AMD EPYC).", "Our DFT code, r²SCAN DFPT permittivity and Born charges with their ground state (6 atoms, 48 k-points): 2.9 min on 4 vCPUs (Intel Xeon 6975P-C).", "Our DFT code, r²SCAN DFPT Γ-point phonons with their ground state (6 atoms, 48 k-points): 12 min on 4 vCPUs (Intel Xeon Platinum 8488C).", "pydefect, finite-size charge corrections, 9 runs: 2 to 3 s each on 4 vCPUs (Intel Xeon), summing to 19 s.", "Its runs, timed or not, include those on the perfect crystal, and any on an element, but not those behind its hull of competing phases."]}}